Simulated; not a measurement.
{"formula": "BaZnO2", "space_group": "P3_121", "property": "band gap's change with temperature", "method": {"name": "the non-adiabatic theory of Allen, Heine and Cardona, with r²SCAN's electrons and harmonic phonons from displaced atoms in a supercell", "program": "VASP 6.6.1, with our DFT code for the Born charges and the electronic permittivity; UPET 0.3.1 for the learned potentials; phonopy 4.13.0 to test the phonons; and our own scripts for the force constants, the longest polar waves and Fröhlich's estimate", "known_error": "In our tests on tetrahedral group IV, III–V and II–VI semiconductors, 12 slopes near 300 K were typically 12% off measurement, mostly too gentle, and 15 zero-point shifts 40% off (most against the values in Miglio et al., arXiv:2011.12765), mostly too large in size, but other crystals may err far more: in LiH the method missed nearly all of the gap's measured fall from 0 to 300 K."}, "notes": ["Each shift, and each change of the cell, is from the static crystal, whose atoms are at rest. A band edge's shift is positive upward in energy. The edges' wave vectors are the ground state's, and a real or warm crystal may order its valleys otherwise. Excitons, spin–orbit coupling and the phonons' anharmonicity are left out.", "The phonons were calculated in one supercell, of 72 atoms and with one wave vector for its electrons, and interpolated to a mesh of 12×12×14, with a correction for longer polar waves.", "A broadening of the levels by 20 meV leaves the polar phonons' part of the slope unsure by about 20%, and usually too steep.", "The interpolation has the atoms' dipoles but not their quadrupoles, which overstates the piezoelectric coupling to sound, and can steepen the gap's fall by a few hundredths of a meV/K.", "Fröhlich's binding, αħω, is what the field of the polar phonons alone would give a carrier at its band edge, and is only for comparison. Its mass is the square of the mean of √m over directions and over the edge's bands, a polar phonon's energy from the edge.", "A band edge's k is in the reciprocal vectors of the cell that is given.", "The remaining notes are on the crystal's structure and ground state.", "The gap in r²SCAN is typically 20 to 30% too narrow, by our tests."], "caution": "Some of these results are doubtful; see the notes after them.", "values": {"slope_at_300_K_meV_per_K": null, "zero_point_shift_meV": null, "shift_at_300_K_meV": null, "change_from_0_to_300_K_meV": null, "band_gap_at_300_K_in_r²SCAN_eV": null, "by_vibrations_at_a_fixed_lattice": {"slope_at_300_K_meV_per_K": -0.83, "zero_point_shift_meV": -373, "shift_at_300_K_meV": -525}, "valence_edge_at_a_fixed_lattice": {"at": "a point near k = (0.01, 0, 0.15)", "slope_at_300_K_meV_per_K": 0.46, "zero_point_shift_meV": 239, "shift_at_300_K_meV": 321}, "conduction_edge_at_a_fixed_lattice": {"at": "Γ", "slope_at_300_K_meV_per_K": -0.37, "zero_point_shift_meV": -134, "shift_at_300_K_meV": -203}, "frohlich_coupling": {"hole": 5.6, "electron": 1.9}, "frohlich_binding_meV": {"hole": 284, "electron": 97}, "frohlich_mass_m_e": {"hole": 3.3, "electron": 0.39}, "mean_electronic_permittivity": 3.9, "mean_static_permittivity": 13.4, "mean_polar_phonon_meV": 51, "mean_phonon_meV": 31, "rms_displacement_along_one_axis_pm": {"O": {"0 K": 6.4, "300 K": 10.9}, "Zn": {"0 K": 4.2, "300 K": 8.7}, "Ba": {"0 K": 3.9, "300 K": 9.7}}}, "structure": {"cell": {"a": 5.88, "c": 6.729}, "sites": [["Ba", "3a", 0.3458, 0, "1/3"], ["Zn", "3b", 0.4162, 0, "5/6"], ["O", "6c", 0.1269, 0.7035, 0.9592]], "relaxed_in": "r²SCAN", "starting_structure": "a measured one from the Crystallography Open Database"}, "ground_state": {"method": "r²SCAN", "program": "our DFT code", "energy_above_hull_meV_per_atom": 0, "band_gap_eV": 2.86, "magnetic_order": "none"}, "notes_on_the_results": {"notes": ["The thermal expansion is left out, since in the learned potential PET-OMAD, which relaxes the structure in place of DFT, some modes change so steeply with strain that the approximation fails by 300 K, as it does near a soft mode or in a very anharmonic crystal.", "Taken at face value it gives a mean linear coefficient of 17.2 × 10⁻⁶/K.", "Without the expansion there are no totals, and the values at a fixed lattice aren't those of a real crystal.", "Halving that mesh moves the shifts at 0 and 300 K by 30 and 12 meV, and the slope by 0.09 meV/K.", "A hole couples so strongly that it may well trap itself, which this theory leaves out.", "In VASP's runs for the vibrations, the gap between the wave vectors of the ground state's edges is 2.87 eV before any shift."]}, "run_times": {"this_property": ["Our DFT code, r²SCAN single point (12 atoms, 100 k-points): 14 s on 4 vCPUs (AMD EPYC).", "Our DFT code, r²SCAN DFPT permittivity and Born charges with their ground state (12 atoms, 100 k-points, 100-point k-mesh for the density and further k-points of its own for the field's response): 10 s on 16 vCPUs (AMD EPYC).", "The learned potential PET-OMAD, relaxation, and quasi-harmonic phonons in supercells (12-atom unit cell): 52 s on 4 vCPUs (Intel Xeon).", "Our DFT code, r²SCAN single point with band energies (12 atoms, 4×4×4 k-mesh, bands at 1 k-point): 10 s on 4 vCPUs (AMD EPYC)."]}}